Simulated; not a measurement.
{"series": "Core levels after adsorption of aniline on hydroxylated SiO₂", "what_changes": "its form and face", "about": "These values are gathered from the members' own records, and the series may have further members that aren't given here. A pair of members is compared in the methods that have both. The methods disagree on it if two put it in opposite orders, each by more than any stated margin, and it's otherwise too close to tell if one is within that margin. Signs are counted likewise. A percentage is null where the mean size is within the margin. Agreement between methods doesn't show that they're right.", "quantities": [{"quantity": "N 1s binding energy from the clean face's vacuum level, in eV", "methods_and_checks": ["Plane-wave PAW DFT in VASP 6.6.1, as the difference of total energies with and without a core hole, corrected on a surface for the hole's periodic images. Each functional takes the same structure, which r²SCAN+rVV10 in our DFT code relaxed, mostly from a learned potential's proposal. Each element's binding energies are tied to one measured line, so the functionals' agreement on their size shows little, and it's their changes between members that test them. The runs have a frozen core, and on our test molecules r²SCAN's 2p shifts of Al, Si, P and S were on average 6 to 7% larger than all-electron PySCF's, by up to 0.6 eV, and some metals' were off by as large a share or more. A small shift whose initial- and final-state parts nearly cancel can be off by a larger one. A member with unlike atoms of an element gives the sort that its note names. Unless the quantity names an element, that atom can be of another element from one member to the next, as the one that binds comes first. Outside metals each face has its own zero, its vacuum level, so a change of binding energy between faces includes that of their potentials, and spectra wouldn't show it as it stands. Members can differ in their site and coverage, and their own records have the known errors."], "members": [{"member": "α-cristobalite SiO₂(101) with 4.9 single silanols per nm²", "note": "1s of N in aniline (which has no bond to the surface), bonded to 2 H and C; its sort is unchecked against measurements", "r²SCAN": 405.3, "HSE06": 405.3, "PBEsol": 405.3}, {"member": "amorphous SiO₂ with 4.1 OH per nm²", "note": "1s of N in aniline (which has no bond to the surface), bonded to 2 H and C; its sort is unchecked against measurements", "r²SCAN": 405.3, "HSE06": 405.3, "PBEsol": 405.28}], "agreement": {"margin": 0.1, "all methods": {"on_each_member's_sign": {"agree": 2, "disagree": 0}, "on_each_pair's_order": {"agree": 0, "disagree": 0, "too_close_to_tell": 1}}, "HSE06 against r²SCAN": {"on_each_member's_sign": {"agree": 2, "disagree": 0}, "on_each_pair's_order": {"agree": 0, "disagree": 0, "too_close_to_tell": 1}, "mean_difference": 0.0, "mean_absolute_difference_as_percent_of_the_mean_size": 0.0, "mean_absolute_difference_in_changes_between_members_as_percent_of_their_mean_size": null}, "PBEsol against r²SCAN": {"on_each_member's_sign": {"agree": 2, "disagree": 0}, "on_each_pair's_order": {"agree": 0, "disagree": 0, "too_close_to_tell": 1}, "mean_difference": -0.01, "mean_absolute_difference_as_percent_of_the_mean_size": 0.0, "mean_absolute_difference_in_changes_between_members_as_percent_of_their_mean_size": null}}}, {"quantity": "shift from free aniline's N bonded to 2 H and C, in eV", "methods_and_checks": ["Plane-wave PAW DFT in VASP 6.6.1, as the difference of total energies with and without a core hole, corrected on a surface for the hole's periodic images. Each functional takes the same structure, which r²SCAN+rVV10 in our DFT code relaxed, mostly from a learned potential's proposal. Each element's binding energies are tied to one measured line, so the functionals' agreement on their size shows little, and it's their changes between members that test them. The runs have a frozen core, and on our test molecules r²SCAN's 2p shifts of Al, Si, P and S were on average 6 to 7% larger than all-electron PySCF's, by up to 0.6 eV, and some metals' were off by as large a share or more. A small shift whose initial- and final-state parts nearly cancel can be off by a larger one. A member with unlike atoms of an element gives the sort that its note names. Unless the quantity names an element, that atom can be of another element from one member to the next, as the one that binds comes first. Outside metals each face has its own zero, its vacuum level, so a change of binding energy between faces includes that of their potentials, and spectra wouldn't show it as it stands. Members can differ in their site and coverage, and their own records have the known errors."], "members": [{"member": "α-cristobalite SiO₂(101) with 4.9 single silanols per nm²", "note": "1s of N in aniline (which has no bond to the surface), bonded to 2 H and C; counted from free aniline's N bonded to 2 H and C; its sort is unchecked against measurements", "r²SCAN": 0.01, "HSE06": 0.02, "PBEsol": -0.01}, {"member": "amorphous SiO₂ with 4.1 OH per nm²", "note": "1s of N in aniline (which has no bond to the surface), bonded to 2 H and C; counted from free aniline's N bonded to 2 H and C; its sort is unchecked against measurements", "r²SCAN": 0.02, "HSE06": 0.02, "PBEsol": -0.03}], "agreement": {"margin": 0.1, "all methods": {"on_each_member's_sign": {"agree": 0, "disagree": 0, "too_close_to_tell": 2}, "on_each_pair's_order": {"agree": 0, "disagree": 0, "too_close_to_tell": 1}}, "HSE06 against r²SCAN": {"on_each_member's_sign": {"agree": 0, "disagree": 0, "too_close_to_tell": 2}, "on_each_pair's_order": {"agree": 0, "disagree": 0, "too_close_to_tell": 1}, "mean_difference": 0.005, "mean_absolute_difference_as_percent_of_the_mean_size": null, "mean_absolute_difference_in_changes_between_members_as_percent_of_their_mean_size": null}, "PBEsol against r²SCAN": {"on_each_member's_sign": {"agree": 0, "disagree": 0, "too_close_to_tell": 2}, "on_each_pair's_order": {"agree": 0, "disagree": 0, "too_close_to_tell": 1}, "mean_difference": -0.035, "mean_absolute_difference_as_percent_of_the_mean_size": null, "mean_absolute_difference_in_changes_between_members_as_percent_of_their_mean_size": null}}}, {"quantity": "C 1s binding energy from the clean face's vacuum level, in eV", "methods_and_checks": ["Plane-wave PAW DFT in VASP 6.6.1, as the difference of total energies with and without a core hole, corrected on a surface for the hole's periodic images. Each functional takes the same structure, which r²SCAN+rVV10 in our DFT code relaxed, mostly from a learned potential's proposal. Each element's binding energies are tied to one measured line, so the functionals' agreement on their size shows little, and it's their changes between members that test them. The runs have a frozen core, and on our test molecules r²SCAN's 2p shifts of Al, Si, P and S were on average 6 to 7% larger than all-electron PySCF's, by up to 0.6 eV, and some metals' were off by as large a share or more. A small shift whose initial- and final-state parts nearly cancel can be off by a larger one. A member with unlike atoms of an element gives the sort that its note names. Unless the quantity names an element, that atom can be of another element from one member to the next, as the one that binds comes first. Outside metals each face has its own zero, its vacuum level, so a change of binding energy between faces includes that of their potentials, and spectra wouldn't show it as it stands. Members can differ in their site and coverage, and their own records have the known errors."], "members": [{"member": "α-cristobalite SiO₂(101) with 4.9 single silanols per nm²", "note": "1s of C in aniline (which has no bond to the surface), bonded to 2 C and N; its sort is unchecked against measurements", "r²SCAN": 291.54, "HSE06": 291.61, "PBEsol": 291.57}, {"member": "amorphous SiO₂ with 4.1 OH per nm²", "note": "1s of C in aniline (which has no bond to the surface), bonded to 2 C and N; its sort is unchecked against measurements", "r²SCAN": 291.22, "HSE06": 291.27, "PBEsol": 291.24}], "agreement": {"margin": 0.1, "all methods": {"on_each_member's_sign": {"agree": 2, "disagree": 0}, "on_each_pair's_order": {"agree": 1, "disagree": 0}}, "HSE06 against r²SCAN": {"on_each_member's_sign": {"agree": 2, "disagree": 0}, "on_each_pair's_order": {"agree": 1, "disagree": 0}, "mean_difference": 0.06, "mean_absolute_difference_as_percent_of_the_mean_size": 0.0, "mean_absolute_difference_in_changes_between_members_as_percent_of_their_mean_size": 6.3}, "PBEsol against r²SCAN": {"on_each_member's_sign": {"agree": 2, "disagree": 0}, "on_each_pair's_order": {"agree": 1, "disagree": 0}, "mean_difference": 0.025, "mean_absolute_difference_as_percent_of_the_mean_size": 0.0, "mean_absolute_difference_in_changes_between_members_as_percent_of_their_mean_size": 3.1}}}, {"quantity": "shift from free aniline's C bonded to N and 2 C, in eV", "methods_and_checks": ["Plane-wave PAW DFT in VASP 6.6.1, as the difference of total energies with and without a core hole, corrected on a surface for the hole's periodic images. Each functional takes the same structure, which r²SCAN+rVV10 in our DFT code relaxed, mostly from a learned potential's proposal. Each element's binding energies are tied to one measured line, so the functionals' agreement on their size shows little, and it's their changes between members that test them. The runs have a frozen core, and on our test molecules r²SCAN's 2p shifts of Al, Si, P and S were on average 6 to 7% larger than all-electron PySCF's, by up to 0.6 eV, and some metals' were off by as large a share or more. A small shift whose initial- and final-state parts nearly cancel can be off by a larger one. A member with unlike atoms of an element gives the sort that its note names. Unless the quantity names an element, that atom can be of another element from one member to the next, as the one that binds comes first. Outside metals each face has its own zero, its vacuum level, so a change of binding energy between faces includes that of their potentials, and spectra wouldn't show it as it stands. Members can differ in their site and coverage, and their own records have the known errors."], "members": [{"member": "α-cristobalite SiO₂(101) with 4.9 single silanols per nm²", "note": "1s of C in aniline (which has no bond to the surface), bonded to 2 C and N; counted from free aniline's C bonded to N and 2 C; its sort is unchecked against measurements", "r²SCAN": 0.2, "HSE06": 0.2, "PBEsol": 0.17}, {"member": "amorphous SiO₂ with 4.1 OH per nm²", "note": "1s of C in aniline (which has no bond to the surface), bonded to 2 C and N; counted from free aniline's C bonded to N and 2 C; its sort is unchecked against measurements", "r²SCAN": -0.11, "HSE06": -0.14, "PBEsol": -0.16}], "agreement": {"margin": 0.1, "all methods": {"on_each_member's_sign": {"agree": 2, "disagree": 0}, "on_each_pair's_order": {"agree": 1, "disagree": 0}}, "HSE06 against r²SCAN": {"on_each_member's_sign": {"agree": 2, "disagree": 0}, "on_each_pair's_order": {"agree": 1, "disagree": 0}, "mean_difference": -0.015, "mean_absolute_difference_as_percent_of_the_mean_size": 9.7, "mean_absolute_difference_in_changes_between_members_as_percent_of_their_mean_size": 9.7}, "PBEsol against r²SCAN": {"on_each_member's_sign": {"agree": 2, "disagree": 0}, "on_each_pair's_order": {"agree": 1, "disagree": 0}, "mean_difference": -0.04, "mean_absolute_difference_as_percent_of_the_mean_size": 25.8, "mean_absolute_difference_in_changes_between_members_as_percent_of_their_mean_size": 6.5}}}, {"quantity": "shift from free aniline's C bonded to H and 2 C, in eV", "methods_and_checks": ["Plane-wave PAW DFT in VASP 6.6.1, as the difference of total energies with and without a core hole, corrected on a surface for the hole's periodic images. Each functional takes the same structure, which r²SCAN+rVV10 in our DFT code relaxed, mostly from a learned potential's proposal. Each element's binding energies are tied to one measured line, so the functionals' agreement on their size shows little, and it's their changes between members that test them. The runs have a frozen core, and on our test molecules r²SCAN's 2p shifts of Al, Si, P and S were on average 6 to 7% larger than all-electron PySCF's, by up to 0.6 eV, and some metals' were off by as large a share or more. A small shift whose initial- and final-state parts nearly cancel can be off by a larger one. A member with unlike atoms of an element gives the sort that its note names. Unless the quantity names an element, that atom can be of another element from one member to the next, as the one that binds comes first. Outside metals each face has its own zero, its vacuum level, so a change of binding energy between faces includes that of their potentials, and spectra wouldn't show it as it stands. Members can differ in their site and coverage, and their own records have the known errors."], "members": [{"member": "α-cristobalite SiO₂(101) with 4.9 single silanols per nm²", "note": "1s of C in aniline (which has no bond to the surface), bonded to H and 2 C; counted from free aniline's C bonded to H and 2 C (the one at 290.07 eV in r²SCAN, 1.39 and 1.39 Å from its heavy neighbours); its sort is unchecked against measurements. Of its like atoms that share a line, only the one with the hole gives the shift. They differ in the gas, so a step to another member can include a change of atom.", "r²SCAN": 0.15, "HSE06": 0.14, "PBEsol": 0.11}, {"member": "amorphous SiO₂ with 4.1 OH per nm²", "note": "1s of C in aniline (which has no bond to the surface), bonded to H and 2 C; counted from free aniline's C bonded to H and 2 C (the one at 290.07 eV in r²SCAN, 1.39 and 1.39 Å from its heavy neighbours); its sort is unchecked against measurements. Of its like atoms that share a line, only the one with the hole gives the shift. They differ in the gas, so a step to another member can include a change of atom.", "r²SCAN": -0.1, "HSE06": -0.11, "PBEsol": -0.15}], "agreement": {"margin": 0.1, "all methods": {"on_each_member's_sign": {"agree": 1, "disagree": 0, "too_close_to_tell": 1}, "on_each_pair's_order": {"agree": 1, "disagree": 0}}, "HSE06 against r²SCAN": {"on_each_member's_sign": {"agree": 1, "disagree": 0, "too_close_to_tell": 1}, "on_each_pair's_order": {"agree": 1, "disagree": 0}, "mean_difference": -0.01, "mean_absolute_difference_as_percent_of_the_mean_size": 8.0, "mean_absolute_difference_in_changes_between_members_as_percent_of_their_mean_size": 0.0}, "PBEsol against r²SCAN": {"on_each_member's_sign": {"agree": 1, "disagree": 0, "too_close_to_tell": 1}, "on_each_pair's_order": {"agree": 1, "disagree": 0}, "mean_difference": -0.045, "mean_absolute_difference_as_percent_of_the_mean_size": 36.0, "mean_absolute_difference_in_changes_between_members_as_percent_of_their_mean_size": 4.0}}}]}